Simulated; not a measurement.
{"formula": "YScCF2", "space_group": "P3m1", "property": "phonon spectrum", "method": {"name": "harmonic phonons by finite displacements in r²SCAN", "program": "The DFT code for the forces and phonopy 4.13 for the interpolation, with our own scripts for the force constants and sums", "known_error": "In our tests of r²SCAN on insulators without moments, the highest optical frequency at Γ, without any longitudinal shift, was typically 1.3% from the measured one (91 crystals) and the entropy at 298 K 1.2% (62), with nine in ten within about 6 and 4%, but one soft polar mode was 30% too low."}, "notes": ["The force constants are from frozen waves at 13 distinct wavevectors, on a superlattice that is at least 14 Å across.", "The LO–TO splitting is from Born charges and ε∞ found by perturbation theory with r²SCAN.", "The optical frequencies at Γ are without the shift of the longitudinal modes.", "The sums over the modes are given whether or not the crystal survives to each temperature, and leave out anharmonicity and thermal expansion.", "An instability between the calculated wavevectors could be missed, as could a weak one to a uniform strain.", "The Debye temperature is that of a Debye spectrum with the same mean frequency, and can lie far from the usual one, which rests on the sound waves.", "The dispersion's lines are in the reciprocal axes of the conventional cell, and run from Γ up to the wave that doubles the primitive cell. A point with * is interpolated, which is least sure for the lowest branches, and can make a real mode imaginary. At ζ = 0 the longitudinal modes have their shift for that direction.", "The remaining notes are on the crystal's structure and ground state.", "The gap in r²SCAN is typically 20 to 30% too narrow, by our tests."], "structure": {"cell": {"a": 3.522, "c": 6.194}, "sites": [["Y", "1a", 0, 0, 0], ["Sc", "1b", "1/3", "2/3", 0.4204], ["C", "1c", "2/3", "1/3", 0.2208], ["F", "1a", 0, 0, 0.5801], ["F", "1b", "1/3", "2/3", 0.8148]], "relaxed_in": "r²SCAN", "starting_structure": "a calculated one from the Open Quantum Materials Database"}, "values": {"has_imaginary_modes": false, "highest_frequency_cm-1": 629, "optical_frequencies_at_gamma_cm-1": [164, 164, 210, 223, 223, 283, 343, 343, 394, 394, 422, 585], "highest_longitudinal_frequency_at_gamma_cm-1": 628, "frequencies_at_zone_boundary_cm-1": {"A": [88, 88, 109, 142, 142, 237, 249, 249, 310, 310, 395, 406, 406, 436, 629], "M": [121, 132, 174, 179, 217, 220, 227, 240, 306, 352, 360, 396, 406, 480, 593], "L": [137, 142, 164, 185, 207, 215, 226, 256, 323, 344, 349, 376, 407, 486, 591]}, "dispersion_cm-1": {"(ζ, 0, 0)": {"ζ = 0": [0, 0, 0, 164, 166, 210, 223, 283, 295, 343, 344, 394, 422, 585, 609], "ζ = 1/8*": [55, 58, 97, 165, 170, 222, 225, 266, 301, 338, 343, 398, 414, 572, 609], "ζ = 1/4": [95, 102, 165, 170, 195, 224, 230, 246, 295, 337, 347, 400, 404, 539, 605], "ζ = 3/8*": [121, 126, 176, 180, 204, 220, 229, 250, 292, 351, 352, 394, 407, 500, 597], "ζ = 1/2": [121, 132, 174, 179, 217, 220, 227, 240, 306, 352, 360, 396, 406, 480, 593]}, "(ζ, ζ, 0)": {"ζ = 0": [0, 0, 0, 164, 166, 210, 223, 283, 295, 343, 344, 394, 422, 585, 609], "ζ = 1/6*": [107, 115, 173, 188, 198, 221, 231, 243, 292, 332, 350, 395, 424, 530, 594], "ζ = 1/4": [132, 141, 182, 208, 209, 217, 228, 250, 276, 352, 356, 383, 466, 495, 573], "ζ = 1/3*": [134, 152, 182, 207, 215, 223, 235, 238, 280, 360, 363, 376, 463, 535, 542], "ζ = 1/2": [121, 132, 174, 179, 217, 220, 227, 240, 306, 352, 360, 396, 406, 480, 593]}, "(0, 0, ζ)": {"ζ = 0": [0, 0, 0, 164, 164, 223, 223, 277, 343, 343, 394, 394, 396, 426, 628], "ζ = 1/8*": [31, 31, 37, 161, 161, 227, 227, 272, 338, 338, 396, 396, 396, 428, 628], "ζ = 1/4": [58, 58, 72, 154, 154, 235, 235, 259, 327, 327, 396, 401, 401, 431, 629], "ζ = 3/8*": [79, 79, 98, 146, 146, 244, 244, 244, 315, 315, 395, 404, 404, 434, 629], "ζ = 1/2": [88, 88, 109, 142, 142, 237, 249, 249, 310, 310, 395, 406, 406, 436, 629]}}, "density_of_states": {"bin_width_cm-1": 40, "percent_of_modes": [0, 2, 5, 9, 13, 19, 6, 6, 12, 7, 5, 2, 4, 2, 6, 1]}, "mean_frequency_cm-1": 292, "mean_frequency_by_element_cm-1": {"Y": 186, "Sc": 225, "C": 483, "F": 283}, "debye_temperature_of_the_mean_frequency_K": 561, "widest_gap_cm-1": 0, "zero_point_energy_meV_per_atom": 54.3, "vibrational_free_energy_meV_per_atom": {"50 K": 54, "100 K": 53, "200 K": 43, "298 K": 25, "600 K": -70, "1000 K": -252}, "vibrational_entropy_J_per_K_mol_atoms": {"50 K": 0.9, "100 K": 4.7, "200 K": 14.0, "298 K": 21.6, "600 K": 37.4, "1000 K": 49.7}, "isochoric_heat_capacity_J_per_K_mol_atoms": {"50 K": 2.6, "100 K": 9.1, "200 K": 17.4, "298 K": 20.8, "600 K": 23.8, "1000 K": 24.5}, "isochoric_specific_heat_at_298_K_J_per_g_K": 0.565, "mean_on_site_force_constant_N_per_m": {"Y": 216, "Sc": 155, "C": 173, "F": 100}, "rms_displacement_along_one_axis_at_298_K_Å": {"Y": 0.066, "Sc": 0.075, "C": 0.075, "F": 0.092}, "rms_displacement_along_one_axis_at_0_K_Å": {"Y": 0.035, "Sc": 0.044, "C": 0.057, "F": 0.06}, "rms_displacement_by_axis_at_298_K_Å": {"Y": {"c": 0.075, "perpendicular to c": 0.061}, "Sc": {"c": 0.073, "perpendicular to c": 0.077}, "C": {"c": 0.082, "perpendicular to c": 0.071}, "F": {"c": 0.09, "perpendicular to c": 0.092}}}, "ground_state": {"method": "r²SCAN", "program": "dft", "energy_above_hull_meV_per_atom": 61, "magnetic_order": "none"}, "notes_on_the_results": {"notes": ["The zone's boundary is listed only where a wave doubles the cell. The softest mode there has 68% of its kinetic energy on Y and 23% on Sc, and moves the atoms mostly perpendicular to c. Y moves furthest.", "The spectrum has no gap wider than 6 cm⁻¹."]}, "run_times": {"this_property": ["r²SCAN single point, 11 runs (5 atoms, 576 k-points): 13 to 29 s each on 4 vCPUs (Intel Xeon), summing to 4.6 min.", "r²SCAN single point, 111 runs: from 7 s (10 atoms, 288 k-points) to 39 s (20 atoms, 144 k-points) on 16 vCPUs, summing to 35 min.", "r²SCAN DFPT permittivity and Born charges with their ground state (5 atoms, 243 k-points, further k-points of its own for the field's response): 26 s on 4 vCPUs (Intel Xeon).", "phonopy, phonon spectrum and thermal properties from given force constants (5 atoms): 3 s on 4 vCPUs (Intel Xeon).", "phonopy, phonon density of states from given force constants (5 atoms): 2 s on 4 vCPUs (Intel Xeon).", "phonopy, phonon dispersion from given force constants (5 atoms): 1 s on 4 vCPUs (Intel Xeon).", "Together these used 9.8 vCPU-hours."]}}